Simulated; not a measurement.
{"formula": "Ag2AsS2", "space_group": "C2/m", "property": "phonon spectrum", "method": {"name": "harmonic phonons by finite displacements in r²SCAN", "program": "The DFT code for the forces and phonopy 4.13 for the interpolation, with our own scripts for the force constants and sums", "known_error": "In our tests on crystals that r²SCAN makes metals without moments, the entropy at 298 K was typically 2% from the measured one and at worst 13% too low (13 crystals), the highest optical frequency at Γ, without any longitudinal shift, typically 4% and at worst 14% (14), and the zone's boundary wasn't tested."}, "notes": ["The force constants are from frozen waves at 6 distinct wavevectors, on a superlattice that is at least 7 Å across. The softest waves were calculated again with more k-points.", "The electrons are smeared by 0.15 eV, which weakens any anomaly that comes from the Fermi surface.", "The sums over the modes are given whether or not the crystal survives to each temperature, and leave out anharmonicity, thermal expansion and the electrons' part.", "The k-points can move a metal's low modes far: in our tests a denser mesh raised one by half in one metal, and made a large imaginary one real in another.", "An instability that the Fermi surface causes between the calculated wavevectors could be missed, as could a weak one to a uniform strain.", "The Debye temperature is that of a Debye spectrum with the same mean frequency, and can lie far from the usual one, which rests on the sound waves.", "Wavevectors q are in the reciprocal axes of the conventional cell."], "caution": "Some of these results are doubtful; see the notes after them.", "structure": {"cell": {"a": 13.83, "b": 3.966, "c": 8.89, "beta": 110.08}, "sites": [["Ag", "4i", 0.0826, 0, 0.3962], ["Ag", "4i", 0.3297, 0, 0.975], ["As", "4i", 0.3471, 0, 0.3969], ["S", "4i", 0.193, 0, 0.2056], ["S", "4i", 0.453, 0, 0.2559]], "relaxed_in": "r²SCAN", "starting_structure": "a calculated one from the Alexandria database"}, "values": {"has_imaginary_modes": false, "highest_frequency_cm-1": 388, "optical_frequencies_at_gamma_cm-1": [34, 36, 40, 42, 48, 53, 58, 71, 85, 98, 106, 114, 151, 152, 153, 157, 174, 205, 207, 213, 222, 268, 270, 349, 357, 371, 373], "frequencies_at_zone_boundary_cm-1": {"q = (1, 0, 1/2)": [19, 22, 33, 36, 37, 46, 56, 60, 63, 63, 65, 90, 94, 112, 113, 145, 153, 155, 158, 170, 205, 211, 217, 223, 262, 267, 356, 357, 368, 374], "q = (0, 0, 1/2)": [20, 21, 22, 28, 42, 47, 50, 59, 66, 70, 78, 81, 92, 96, 106, 139, 147, 157, 162, 181, 186, 212, 220, 220, 268, 272, 345, 357, 366, 388], "q = (1, 0, 0)": [23, 24, 25, 41, 46, 49, 53, 58, 62, 64, 78, 91, 98, 107, 108, 144, 148, 154, 162, 178, 202, 212, 219, 221, 263, 266, 352, 359, 369, 380], "q = (1/2, 1/2, 1/2)": [30, 32, 34, 38, 46, 51, 52, 59, 60, 64, 77, 91, 103, 107, 146, 149, 151, 157, 182, 186, 206, 215, 256, 257, 264, 271, 351, 355, 357, 358], "q = (1/2, 1/2, 0)": [31, 36, 36, 37, 40, 53, 53, 56, 64, 64, 76, 92, 104, 108, 145, 148, 151, 158, 186, 188, 205, 213, 251, 258, 268, 269, 351, 354, 356, 359]}, "dispersion_cm-1": {"(ζ, 0, 0)": {"ζ = 0": [0, 0, 0, 34, 36, 40, 42, 48, 53, 58, 71, 85, 98, 106, 114, 151, 152, 153, 157, 174, 205, 207, 213, 222, 268, 270, 349, 357, 371, 373], "ζ = 1/2*": [15, 20, 28, 33, 40, 44, 51, 54, 58, 59, 71, 92, 96, 107, 110, 147, 151, 153, 159, 177, 203, 212, 213, 222, 266, 268, 348, 363, 366, 377], "ζ = 1": [23, 24, 25, 41, 46, 49, 53, 58, 62, 64, 78, 91, 98, 107, 108, 144, 148, 154, 162, 178, 202, 212, 219, 221, 263, 266, 352, 359, 369, 380]}, "(0, ζ, 0)": {"ζ = 0": [0, 0, 0, 34, 36, 40, 42, 48, 53, 58, 71, 85, 98, 106, 114, 151, 152, 153, 157, 174, 205, 207, 213, 222, 268, 270, 349, 357, 371, 373], "ζ = 1/2*": [30, 35, 36, 38, 45, 47, 56, 56, 63, 66, 74, 92, 104, 108, 144, 145, 154, 158, 186, 188, 204, 214, 252, 257, 268, 269, 350, 355, 356, 359], "ζ = 1": [23, 24, 25, 41, 46, 49, 53, 58, 62, 64, 78, 91, 98, 107, 108, 144, 148, 154, 162, 178, 202, 212, 219, 221, 263, 266, 352, 359, 369, 380]}, "(0, 0, ζ)": {"ζ = 0": [0, 0, 0, 34, 36, 40, 42, 48, 53, 58, 71, 85, 98, 106, 114, 151, 152, 153, 157, 174, 205, 207, 213, 222, 268, 270, 349, 357, 371, 373], "ζ = 1/4*": [12, 12, 29, 33, 40, 40, 48, 51, 59, 61, 71, 85, 94, 103, 110, 143, 150, 156, 159, 178, 193, 212, 216, 221, 268, 271, 346, 359, 365, 383], "ζ = 1/2": [20, 21, 22, 28, 42, 47, 50, 59, 66, 70, 78, 81, 92, 96, 106, 139, 147, 157, 162, 181, 186, 212, 220, 220, 268, 272, 345, 357, 366, 388]}}, "density_of_states": {"bin_width_cm-1": 20, "percent_of_modes": [1, 12, 13, 11, 6, 5, 1, 12, 3, 4, 7, 3, 3, 7, 0, 0, 0, 9, 4, 0]}, "mean_frequency_cm-1": 154, "mean_frequency_by_element_cm-1": {"Ag": 73, "As": 163, "S": 230}, "debye_temperature_of_the_mean_frequency_K": 295, "widest_gap_cm-1": 73, "branch_groups": [{"branches": 26, "range_cm-1": [0, 272], "kinetic_energy_percent": {"Ag": 46, "S": 35, "As": 19}}, {"branches": 4, "range_cm-1": [345, 388], "kinetic_energy_percent": {"S": 72, "As": 28}}], "zero_point_energy_meV_per_atom": 28.6, "vibrational_free_energy_meV_per_atom": {"50 K": 27, "100 K": 20, "200 K": -6, "298 K": -43, "600 K": -200, "1000 K": -466}, "vibrational_entropy_J_per_K_mol_atoms": {"50 K": 8.6, "100 K": 18.0, "200 K": 31.6, "298 K": 40.6, "600 K": 57.5, "1000 K": 70.1}, "isochoric_heat_capacity_J_per_K_mol_atoms": {"50 K": 10.6, "100 K": 16.8, "200 K": 21.8, "298 K": 23.4, "600 K": 24.5, "1000 K": 24.8}, "isochoric_specific_heat_at_298_K_J_per_g_K": 0.33, "mean_on_site_force_constant_N_per_m": {"Ag": 50, "As": 166, "S": 117}, "rms_displacement_along_one_axis_at_298_K_Å": null, "rms_displacement_along_one_axis_at_0_K_Å": null, "rms_displacement_by_axis_at_298_K_Å": null}, "ground_state": {"method": "r²SCAN", "program": "dft", "energy_above_hull_meV_per_atom": 61, "magnetic_order": "none"}, "notes_on_the_results": {"notes": ["No mode is imaginary at the wavevectors that were calculated. Between them the interpolation dips to 7i cm⁻¹ in a few modes, which is probably its own error. Calculated directly at q = (1/8, 1/8, 0), where it gave 6i, the lowest mode is 14 cm⁻¹.", "The zone's boundary is listed only where a wave doubles the cell. The softest mode there has 62% of its kinetic energy on Ag, 22% on As and 16% on S, and moves the atoms mostly along b.", "The displacements are unsettled and may be far off, and the sums at 50 to 200 K are less sure than the rest, since they rest on the longest waves, which the interpolation makes too soft.", "The dispersion's lines are in the reciprocal axes of the conventional cell, and run from Γ up to the wave that doubles the primitive cell. A point with * is interpolated, which is least sure for the lowest branches, and can make a real mode imaginary. On a superlattice under 10 Å across, a low mode with * can be off by half or more, as one was in our test of HfVGe. Here the interpolation may well make the lowest modes too soft.", "The remaining notes are on the crystal's structure and ground state.", "The crystal lies 61 meV per atom above another structure of this formula, one from the Materials Project in space group Pc."]}, "run_times": {"this_property": ["r²SCAN single point, 130 runs: from 8 s (10 atoms, 288 k-points) to 9.5 min (80 atoms, 40 k-points) on 16 vCPUs, summing to 3.0 h.", "phonopy, phonon spectrum and thermal properties from given force constants (10 atoms): 2 s on 4 vCPUs (AMD EPYC).", "phonopy, phonon density of states from given force constants (10 atoms): 1 s on 4 vCPUs (AMD EPYC).", "phonopy, phonon dispersion from given force constants (10 atoms): 1 s on 4 vCPUs (AMD EPYC).", "Together these used 48 vCPU-hours."]}}